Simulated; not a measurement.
{"formula": "Zr3TaRu4", "space_group": "Pmmm", "property": "Mössbauer parameters", "of": {"nucleus": "99Ru"}, "method": {"name": "r²SCAN", "program": "dft", "known_error": "In our tests its isomer shifts missed 11 measured ones by 0.06 mm/s on average, of a range of 1.9."}, "notes": ["The parameters are for atoms at rest. Velocities are for the γ ray of 89.4 keV. The coupling is eQVzz, for the excited level's tabulated quadrupole moment Q of +231 mb (Stone, IAEA, INDC(NDS)-0833, 2021). A site's number counts its element's sites in the structure's order.", "The isomer shift is against Ru metal, from the density at the nucleus by a straight line that is fitted to the measured shifts of 11 sites. Four of those are complex ions, which we calculated in salts of our own choice. We haven't compared this nucleus's calculated couplings with measured ones.", "Spin–orbit coupling is left out, which can move the gradients at and beside Ta. In our tests it moved some heavy elements' by next to nothing, and Bi's in Bi₂Se₃ by over half.", "Where the asymmetry is near 1, the signs and Vzz's axis say little."], "values": {"sites": {"Ru1": {"isomer_shift_mm_per_s": -0.04, "quadrupole_coupling_mm_per_s": -0.18, "Vzz_1e21_V_per_m2": -2.3, "asymmetry": 0.15, "Vzz_axis": "along a"}, "Ru2": {"isomer_shift_mm_per_s": -0.07, "quadrupole_coupling_mm_per_s": -0.25, "Vzz_1e21_V_per_m2": -3.24, "asymmetry": 0.04, "Vzz_axis": "along b"}, "Ru3": {"isomer_shift_mm_per_s": -0.04, "quadrupole_coupling_mm_per_s": -0.07, "Vzz_1e21_V_per_m2": -0.96, "asymmetry": 0.84, "Vzz_axis": "along c"}}, "mean_isomer_shift_mm_per_s": -0.05}, "structure": {"cell": {"a": 3.227, "b": 4.576, "c": 9.141}, "sites": [["Zr", "1a", 0, 0, 0], ["Zr", "2r", 0, 0.5, 0.2529], ["Ta", "1c", 0, 0, 0.5], ["Ru", "1f", 0.5, 0.5, 0], ["Ru", "1h", 0.5, 0.5, 0.5], ["Ru", "2s", 0.5, 0, 0.2593]], "relaxed_in": "r²SCAN", "starting_structure": "a calculated one from the Alexandria database"}, "ground_state": {"method": "r²SCAN", "program": "dft", "energy_above_hull_meV_per_atom": 22, "magnetic_order": "none"}, "notes_on_the_results": {"notes": ["By Löwdin's projections, Ru1's d orbitals hold 7.44 electrons, and dxy + dx²−y² − (dxz + dyz)/2 − dz² is −0.01, with z along the axis of Vzz; Ru2's d orbitals hold 7.38 electrons, and dxy + dx²−y² − (dxz + dyz)/2 − dz² is +0.06, with z along the axis of Vzz; Ru3's d orbitals hold 7.41 electrons, and dxy + dx²−y² − (dxz + dyz)/2 − dz² is +0.03, with z along the axis of Vzz. These counts move charge from anions to cations, so they compare only between sites with like neighbours, and to about 0.03 electron. A positive imbalance makes Vzz more positive, but uneven p orbitals, which aren't counted, often outweigh it."]}, "run_times": {"this_property": ["r²SCAN single point with electric field gradients, 2 runs (8 atoms): 11 s (1,300 k-points) and 18 s (2,940 k-points) on 16 vCPUs (AMD EPYC).", "r²SCAN single point (8 atoms, 640 k-points): 50 s on 4 vCPUs (Intel Xeon).", "Together these used 11 vCPU-minutes."]}}